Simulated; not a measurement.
{"formula": "LaAsSe", "space_group": "Cmce", "property": "electric field gradients and quadrupole couplings", "method": {"name": "r²SCAN+rVV10", "program": "dft", "known_error": "These runs use's own PAW data, which differ from the ground state's."}, "notes": ["The gradients are for atoms at rest. Vzz is the tensor's principal value of largest size. A coupling is the size of eQVzz/h, for the isotope's tabulated quadrupole moment Q (Stone, IAEA, INDC(NDS)-0833, 2021)."], "caution": "Some of these results are doubtful; see the notes after them.", "structure": {"cell": {"a": 5.831, "b": 5.764, "c": 18.168}, "sites": [["La", "8f", 0, 0.2403, 0.1412], ["As", "8d", 0.287, 0, 0], ["Se", "8f", 0, 0.2421, 0.3139]], "relaxed_in": "r²SCAN+rVV10", "starting_structure": "a guess, made by putting other elements into another crystal's structure, and relaxing or resizing it with learned potentials"}, "values": {"sites": {"La": {"Vzz_1e21_V_per_m2": 4.64, "asymmetry": 0.46, "isotope": "139La", "quadrupole_coupling_size_MHz": 23.1, "highest_NQR_line_MHz": 4.85}, "As": {"Vzz_1e21_V_per_m2": -34.9, "asymmetry": 0.21, "Vzz_axis": "along c", "isotope": "75As", "quadrupole_coupling_size_MHz": 262, "highest_NQR_line_MHz": 132}, "Se": {"Vzz_1e21_V_per_m2": -2.97, "asymmetry": 0.4}}}, "ground_state": {"method": "r²SCAN+rVV10", "program": "dft", "energy_above_hull_meV_per_atom": 20, "magnetic_order": "none"}, "notes_on_the_results": {"notes": ["By Löwdin's projections in the DFT code, As's p orbital along the axis of Vzz holds 1.47 electrons, and the two across it 0.98 each on average. These counts move charge from anions to cations, so they compare only between sites with like neighbours, and to about 0.03 electron. In our tests such counts followed large changes of a gradient, but not always those of about 10%.", "At La and Se, a coarser mesh of k-points may change the gradient by up to a quarter, or by 0.04 × 10²¹ V/m² where it is small.", "The remaining notes are on the crystal's structure and ground state.", "The crystal lies 20 meV per atom above another structure of this formula, one built by analogy with a form of CeAsSe, in space group Pnma.", "The ground state's bands, in r²SCAN+rVV10, touch or overlap only slightly, and that functional can close a real gap."]}, "run_times": {"this_property": ["r²SCAN+rVV10 single point with electric field gradients (12 atoms, 648 k-points): 50 s on 4 vCPUs (Intel Xeon).", "r²SCAN+rVV10 single point with electric field gradients on a coarser k-mesh as a check (12 atoms, 288 k-points): 35 s on 4 vCPUs (Intel Xeon).", "r²SCAN+rVV10 single point (12 atoms, 128 k-points): 61 s on 4 vCPUs (Intel Xeon).", "Together these used 9.7 vCPU-minutes."]}}